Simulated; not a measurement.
{"material": "amorphous SiO₂", "defect": "C in place of Si", "method": "These results are calculated by density functional theory, in the hybrid HSE06 unless a key names another functional. The film is modelled by 6 periodic cells, with no surface, which were chosen from 12 for a low energy, a wide gap and few dangling bonds. First the learned potential PET-MAD-S 1.6 quenched them from the melt at about 80 K/ps, with springs to keep hot anions from pairing. r²SCAN then aged each by keeping whichever of over 100 local disturbances lowered it, and r²SCAN+rVV10 relaxed it to zero stress. Plain r²SCAN then relaxed its atoms once more. Each site is a random Si atom of a cell. The film only relaxes about the defect, and isn't melted or annealed with it, so an impurity that was there during growth may be bonded otherwise. Our plane-wave PAW DFT code relaxed each charge at fixed volume and spin, first in r²SCAN (500 eV) from distorted starts and from the neighbouring charges' structures, and then in HSE06 (450 eV) from the best of those, at the k-point (¼, ¼, ¼), with Γ too for the band edges. Spin–orbit coupling and zero-point motion are left out. Charged cells have Kumagai and Oba's correction, and vertical levels that of Gake et al., both in our own code, with the film's dielectric constants from perturbation theory in r²SCAN, at Γ in one to three of its cells.", "known_error": "In our tests, mostly on vacancies, H and main-group guests in oxides and nitrides, a site's thermodynamic level in HSE06 moved by 0.05 eV in VASP at the same structures (root mean square), by 0.2 in a cell four times as large, and by 0.2 with 60% more starts, which moved a mean of six sites by 0.1. Most hardly moved, and a few by 1 eV or more. Those starts moved HSE06's vertical levels by 0.4 eV, and formation energies in both HSE06 and r²SCAN by 0.2, apart from two sites in Si₃N₄. Where we compared them, HSE06's gaps of such cells lay from about 1.5 eV under measured ones (SiO₂ and AlN) to about 1 over (Nb₂O₅), so whether a level near an edge is in a real film's gap isn't settled.", "check_against_measurements": "In HSE06, eleven vertical levels in amorphous oxides were 0.9 eV from measured absorption, photoemission and detrapping energies (root mean square), which misses our bar of 0.6, though an absorption also has the attraction that these leave out. The error in a change was 1.2 eV, against 2.1 for predicting none. HSE06's thermodynamic levels in two silicate glasses failed against redox potentials in melts: under 80% of pairs were in order, and changes were worse than predicting none. A melt compensates each charge and these cells don't, and the errors follow the defect's charge, by about 1 eV for each unit.", "warnings": ["Some of these results are doubtful; see the notes after them."], "definitions": "A level is the Fermi level at which two relaxed charges are equal in energy, whatever barrier lies between them. A vertical level keeps the atoms of its first charge, and has no attraction between electron and hole. Each method's edges are its own highest filled and lowest empty levels of the same cell with nothing added. They can be tail states, and they and the film's own traps can lie on the miscoordinated atoms that a fast quench leaves. U is the level at which a charge gains an electron less that at which it loses one. It is given only at sites where every carrier is on or beside the defect, and the spin on the C changes in both steps with no bond between anions made or broken, so its mean needn't be the difference of the mean levels. A carrier counts as spread if under about half of it lies in a sphere of 15 atoms' volume. So small a cell can't hold a shallow, hydrogen-like state. A state with no unpaired electron is spin-restricted. Each method has its own state of each charge, which is the lowest that it found, except that one with a spread carrier has to be 0.7 eV lower to count, and one with a carrier trapped elsewhere 0.5 eV. Charges that weren't tried can be lower, as the film itself can trap further carriers. A bond is any contact within 0.45 Å of the covalent radii's sum that no third atom bridges at over 80°. Formation energies have the Fermi level at the method's own valence edge, and exchange atoms with graphite and Si. They leave out what the glass itself gained, where undoing the defect shows a gain. If the C held all the change, its formal valence would be the charge plus 4. An atom's spin or share is that in its Voronoi cell.", "charges_tried": ["+1", "0", "−1", "−2"], "site": "1 of 6", "place_angstrom": [1.25, 9.54, 10.5], "bonds_of_the_Si_that_was_there_in_r2scan": "O at 1.60, O at 1.61, O at 1.62, O at 1.63 Å", "the_host_cells_atoms_by_number_of_bonds_in_r2scan": {"O": {"2": 72}, "Si": {"4": 36}}, "structure_before_relaxing_made_from_the_r2scan_host": {"lattice_angstrom": [[11.376, -0.183, 0.083], [-0.183, 11.779, 0.377], [0.083, 0.377, 11.96]], "positions_angstrom": {"O1": [1.97, 9.82, 11.91], "O2": [2.3, 9.64, 4.19], "O3": [10.48, 2.21, 10.49], "O4": [1.3, 4.61, 3.98], "O5": [5.87, 3.27, 6.01], "O6": [4.55, 8.43, 3.78], "O7": [4.61, 11.02, 4.01], "O8": [11.03, 9.3, 10.87], "O9": [1.16, 7.24, 3.78], "O10": [1.61, 10.75, 9.49], "O11": [3.93, 6.27, 11.7], "O12": [4.97, 10.13, 6.44], "O13": [10.45, 5.49, 7.13], "O14": [9.49, 6.19, 12.12], "O15": [6.29, 6.56, 4.25], "O16": [8.74, 8.62, 4.32], "O17": [3.85, 6.69, 9.14], "O18": [0.23, 9.35, 2.57], "O19": [5.28, 1.68, 1.22], "O20": [6.49, 10.69, 10.13], "O21": [9.2, 9.83, 6.56], "O22": [8.81, 4.47, 2.39], "O23": [4.32, 10.02, 8.95], "O24": [0.41, 2.1, 4.07], "O25": [6.4, 5.69, 6.76], "O26": [2.71, 11.08, 7.15], "O27": [5.01, 6.68, 1.91], "O28": [6.47, 3.86, 8.61], "O29": [10.86, 10.85, 0.69], "O30": [0.01, 9.15, 5.22], "O31": [6.12, 5.9, 10.27], "O32": [1.33, 6.48, 8.06], "O33": [1.57, 1.25, 7.79], "O34": [4.58, 4.18, 1.63], "O35": [8.68, 10.7, 11.4], "O36": [2.53, 0.57, 12.23], "O37": [7.26, 2.81, 3.79], "O38": [0.4, 1.68, 1.44], "O39": [8.39, 0.94, 9.36], "O40": [8.34, 3.88, 6.79], "O41": [9.13, 7.06, 2.36], "O42": [0.98, 3.34, 6.29], "O43": [11.14, 4.56, 11.08], "O44": [3.51, 9.99, 1.9], "O45": [5.22, 8.38, 10.73], "O46": [10.27, 3.97, 5.01], "O47": [10.62, 11.44, 3.35], "O48": [2.98, 8.46, 7.41], "O49": [6.85, 8.41, 2.46], "O50": [8.49, 4.7, 10.19], "O51": [8.59, 6.02, 5.35], "O52": [1.84, 8.19, 9.87], "O53": [10.85, 8.11, 7.69], "O54": [10.34, 6.46, 9.56], "O55": [6.0, 0.86, 5.24], "O56": [10.48, 1.89, 7.87], "O57": [2.49, 5.82, 1.98], "O58": [6.36, 3.37, 11.1], "O59": [7.77, 2.43, 1.17], "O60": [2.82, 2.29, 1.79], "O61": [9.56, 1.97, 2.91], "O62": [0.11, 10.85, 7.28], "O63": [9.08, 9.69, 2.03], "O64": [10.58, 11.65, 9.97], "O65": [0.95, 3.55, 8.92], "O66": [7.04, 0.82, 11.59], "O67": [11.23, 5.51, 2.11], "O68": [4.67, 2.54, 3.69], "O69": [4.29, 10.86, 11.42], "O70": [7.08, 10.49, 5.05], "O71": [1.66, 2.88, 11.32], "O72": [7.17, 8.11, 6.27], "Si73": [8.43, 8.43, 2.76], "Si74": [10.99, 1.27, 2.9], "Si75": [2.52, 7.44, 8.6], "Si76": [9.83, 5.47, 10.72], "Si77": [10.29, 10.69, 11.25], "Si78": [1.83, 1.63, 0.7], "Si79": [5.08, 9.95, 10.34], "Si80": [6.75, 4.14, 7.05], "Si81": [5.96, 2.37, 4.67], "Si82": [9.43, 4.84, 6.08], "Si83": [3.73, 9.78, 3.46], "Si84": [5.6, 11.08, 5.29], "Si85": [8.33, 2.94, 2.59], "Si86": [7.11, 6.62, 5.65], "Si87": [11.09, 6.58, 8.14], "Si88": [2.96, 10.51, 0.49], "Si89": [1.41, 11.43, 8.04], "Si90": [4.35, 2.66, 2.11], "Si91": [10.75, 9.39, 6.72], "Si92": [0.4, 3.38, 10.44], "Si93": [3.75, 9.9, 7.46], "Si94": [4.8, 6.82, 10.46], "Si95": [0.4, 3.55, 4.8], "Si96": [0.92, 8.83, 3.95], "Si97": [9.98, 1.26, 9.28], "Si98": [6.57, 1.88, 0.26], "Si99": [9.66, 5.68, 1.75], "Si100": [1.19, 5.85, 2.94], "Si101": [0.66, 2.57, 7.66], "Si102": [8.03, 9.31, 5.59], "Si103": [5.67, 7.51, 3.1], "Si104": [7.53, 11.69, 10.82], "Si105": [10.56, 10.31, 2.19], "Si106": [3.94, 5.63, 1.33], "Si107": [6.88, 4.48, 10.05], "C108": [1.25, 9.54, 10.5]}}, "gap_in_hse06_ev": 7.56, "gap_in_r2scan_ev": 6.42, "levels": [{"charges": "+1/0", "above_valence_edge_in_hse06_ev": 0.63, "below_conduction_edge_in_hse06_ev": 6.93, "above_valence_edge_in_r2scan_ev": -0.12, "notes_on_hse06": ["Here the spin changes on the atoms beside the C, and hardly on the C itself."]}, {"charges": "0/−1", "above_valence_edge_in_hse06_ev": 7.5, "below_conduction_edge_in_hse06_ev": 0.06, "above_valence_edge_in_r2scan_ev": 6.36}, {"charges": "−1/−2", "above_valence_edge_in_hse06_ev": 6.34, "below_conduction_edge_in_hse06_ev": 1.22, "above_valence_edge_in_r2scan_ev": 5.35}, {"charges": "0/−2", "above_valence_edge_in_hse06_ev": 6.92, "below_conduction_edge_in_hse06_ev": 0.64, "above_valence_edge_in_r2scan_ev": 5.86}], "vertical_levels": [{"from_charge": "+1", "to_charge": "0", "above_valence_edge_in_hse06_ev": 3.68, "below_conduction_edge_in_hse06_ev": 3.88}, {"from_charge": "−1", "to_charge": "0", "above_valence_edge_in_hse06_ev": 3.35, "below_conduction_edge_in_hse06_ev": 4.21}, {"from_charge": "−1", "to_charge": "−2", "above_valence_edge_in_hse06_ev": 9.17, "below_conduction_edge_in_hse06_ev": -1.61, "notes_on_hse06": ["Here it lies within the conduction band."]}, {"from_charge": "−2", "to_charge": "−1", "above_valence_edge_in_hse06_ev": 2.97, "below_conduction_edge_in_hse06_ev": 4.6}], "u_by_charge_in_hse06_ev": {"−1": -1.16}, "states_in_hse06": [{"charge": "+1", "unpaired_electrons": 1, "carriers": "on or beside the defect", "lowest_of_the_charges_tried_at_fermi_levels": "below 0.63 eV", "formation_energy_in_r2scan_ev": 6.54, "correction_included_in_hse06_ev": 0.36, "bonds_of_the_added_C": "O at 1.26, O at 1.27, O at 1.29 Å", "atoms_with_most_spin": [{"atom": "O10", "spin": 0.88, "from_the_added_atom_angstrom": 2.4, "bonds": "Si at 1.66 Å"}], "other_minima": [{"uncorrected_energy_over_this_in_hse06_ev": 0.49, "unpaired_electrons": 1}], "unpaired_electrons_tried_in_either_method": [1], "starts": {"HSE06": 4, "r²SCAN": 8}, "largest_force_ev_per_angstrom": 0.03, "relaxed_positions_of_atoms_that_moved_over_0.15_angstrom": {"O1": [1.8, 9.82, 11.89], "O6": [4.39, 8.42, 3.11], "O8": [11.34, 9.23, 10.83], "O10": [1.75, 11.1, 9.43], "O11": [3.94, 6.48, 11.85], "O13": [10.36, 5.74, 7.1], "O15": [6.07, 6.94, 4.49], "O17": [3.63, 6.75, 9.31], "O19": [5.36, 1.55, 1.18], "O20": [6.56, 10.67, 10.31], "O21": [9.24, 10.04, 6.45], "O23": [4.46, 10.17, 8.92], "O24": [0.26, 2.15, 4.11], "O27": [5.24, 6.21, 2.12], "O29": [10.96, 10.72, 0.76], "O31": [5.94, 5.78, 10.27], "O32": [1.1, 6.75, 8.36], "O33": [1.69, 1.45, 7.5], "O34": [4.36, 3.97, 1.35], "O35": [8.89, 10.54, 11.34], "O36": [2.37, 0.67, 11.8], "O39": [8.58, 0.79, 9.41], "O42": [0.85, 3.54, 6.29], "O43": [11.03, 4.65, 10.91], "O44": [3.12, 10.36, 1.88], "O46": [10.21, 4.14, 4.99], "O48": [2.88, 8.6, 7.62], "O49": [6.9, 8.25, 2.37], "O51": [8.44, 6.09, 5.32], "O52": [1.9, 8.48, 10.17], "O53": [10.69, 8.34, 7.81], "O54": [10.03, 6.61, 9.58], "O58": [6.32, 3.18, 10.99], "O59": [7.72, 2.62, 1.12], "O60": [2.87, 1.95, 1.78], "O61": [9.51, 1.89, 2.77], "O62": [0.17, 10.99, 7.23], "O64": [10.84, 11.62, 10.04], "O66": [7.32, 0.78, 11.69], "O71": [1.63, 3.13, 11.44], "O72": [7.29, 8.21, 6.47], "Si75": [2.38, 7.59, 8.78], "Si76": [9.67, 5.51, 10.71], "Si77": [10.49, 10.65, 11.29], "Si82": [9.36, 4.99, 6.07], "Si83": [3.64, 9.82, 3.3], "Si86": [7.03, 6.76, 5.77], "Si87": [10.87, 6.79, 8.21], "Si88": [2.83, 10.65, 0.36], "Si89": [1.47, 11.64, 7.88], "Si90": [4.35, 2.51, 2.01], "Si97": [10.14, 1.2, 9.33], "Si104": [7.71, 11.6, 10.9], "C108": [1.23, 9.27, 10.89]}}, {"charge": "0", "unpaired_electrons": 0, "lowest_of_the_charges_tried_at_fermi_levels": "above 0.63 eV and below 6.92 eV", "formation_energy_in_r2scan_ev": 6.42, "bonds_of_the_added_C": "O at 1.36, O at 1.37, O at 1.39, O at 1.40 Å", "unpaired_electrons_tried_in_either_method": [0], "starts": {"HSE06": 1, "r²SCAN": 9}, "largest_force_ev_per_angstrom": 0.02, "relaxed_positions_of_atoms_that_moved_over_0.15_angstrom": {"O1": [1.86, 9.84, 11.71], "O6": [4.49, 8.4, 3.34], "O7": [4.66, 10.97, 3.8], "O8": [11.32, 9.39, 10.67], "O10": [1.72, 10.72, 9.65], "O11": [3.88, 6.45, 11.81], "O12": [4.79, 10.1, 6.23], "O15": [6.28, 6.77, 4.37], "O17": [3.66, 6.79, 9.26], "O20": [6.58, 10.66, 10.25], "O21": [9.24, 10.02, 6.44], "O23": [4.58, 10.03, 8.8], "O27": [5.21, 6.3, 2.03], "O31": [5.94, 5.82, 10.29], "O32": [1.16, 6.68, 8.25], "O34": [4.39, 4.02, 1.36], "O35": [8.88, 10.61, 11.31], "O36": [2.44, 0.65, 11.88], "O43": [11.09, 4.7, 10.93], "O44": [3.28, 10.15, 1.74], "O49": [6.91, 8.29, 2.33], "O52": [1.79, 8.48, 9.98], "O53": [10.59, 8.11, 7.59], "O54": [10.1, 6.63, 9.6], "O55": [5.87, 0.86, 5.14], "O57": [2.58, 5.84, 2.14], "O58": [6.35, 3.24, 11.02], "O60": [2.83, 2.03, 1.77], "O62": [0.13, 10.77, 7.45], "O64": [10.75, 11.78, 10.03], "O66": [7.26, 0.78, 11.67], "O69": [4.24, 10.85, 11.28], "O71": [1.61, 3.08, 11.38], "O72": [7.28, 8.18, 6.4], "Si75": [2.38, 7.62, 8.72], "Si77": [10.49, 10.7, 11.2], "Si83": [3.7, 9.8, 3.23], "Si84": [5.52, 11.07, 5.16], "Si87": [10.92, 6.67, 8.21], "Si88": [2.85, 10.58, 0.25], "Si89": [1.41, 11.4, 8.19], "Si90": [4.33, 2.55, 2.0], "Si104": [7.68, 11.63, 10.87]}}, {"charge": "−1", "unpaired_electrons": 1, "carriers": "on or beside the defect", "formation_energy_in_r2scan_ev": 12.78, "correction_included_in_hse06_ev": 0.45, "bonds_of_the_added_C": "O at 1.33, O at 1.36, O at 1.38 Å", "atoms_with_most_spin": [{"atom": "C108", "spin": 0.68}], "unpaired_electrons_tried_in_either_method": [1], "starts": {"HSE06": 1, "r²SCAN": 18}, "largest_force_ev_per_angstrom": 0.03, "relaxed_positions_of_atoms_that_moved_over_0.15_angstrom": {"O1": [1.79, 9.5, 11.88], "O2": [2.42, 9.73, 3.83], "O6": [4.38, 8.39, 2.92], "O7": [4.83, 10.84, 3.57], "O8": [11.15, 9.12, 10.89], "O10": [1.92, 11.2, 10.07], "O11": [3.98, 6.54, 11.94], "O12": [4.64, 10.08, 6.04], "O15": [6.12, 7.06, 4.53], "O17": [3.59, 6.77, 9.39], "O18": [0.1, 9.28, 2.72], "O20": [6.6, 10.65, 10.26], "O21": [9.43, 10.05, 6.45], "O23": [4.93, 9.73, 8.59], "O24": [0.37, 2.19, 3.95], "O26": [2.89, 11.09, 7.61], "O27": [5.3, 6.12, 2.24], "O29": [10.95, 10.7, 0.74], "O30": [0.38, 9.37, 5.38], "O31": [5.87, 5.7, 10.29], "O32": [1.16, 6.6, 8.25], "O34": [4.34, 3.98, 1.31], "O35": [8.86, 10.54, 11.39], "O36": [2.31, 0.65, 11.79], "O39": [8.51, 0.84, 9.46], "O43": [11.03, 4.62, 10.92], "O44": [3.29, 10.31, 1.37], "O45": [5.4, 8.29, 10.65], "O49": [6.93, 8.24, 2.37], "O50": [8.34, 4.75, 10.24], "O52": [1.69, 8.63, 9.78], "O53": [10.67, 8.1, 7.56], "O54": [10.09, 6.54, 9.53], "O55": [5.85, 0.79, 4.98], "O57": [2.61, 5.83, 2.19], "O58": [6.35, 3.14, 10.95], "O59": [7.74, 2.61, 1.09], "O60": [2.83, 1.96, 1.73], "O62": [0.37, 10.67, 7.73], "O64": [10.71, 11.58, 10.04], "O66": [7.28, 0.73, 11.73], "O68": [4.66, 2.62, 3.55], "O69": [4.16, 10.67, 11.0], "O71": [1.66, 3.14, 11.37], "O72": [7.45, 8.16, 6.53], "Si75": [2.36, 7.59, 8.73], "Si77": [10.48, 10.56, 11.26], "Si78": [1.78, 1.61, 0.55], "Si79": [5.22, 9.84, 10.16], "Si83": [3.71, 9.87, 2.83], "Si84": [5.52, 10.98, 5.03], "Si86": [7.11, 6.77, 5.76], "Si87": [10.93, 6.64, 8.16], "Si88": [2.6, 10.55, -0.27], "Si89": [1.61, 11.45, 8.53], "Si90": [4.31, 2.52, 1.97], "Si91": [10.94, 9.5, 6.83], "Si96": [1.05, 8.92, 3.98], "Si97": [10.09, 1.17, 9.35], "Si102": [8.16, 9.38, 5.69], "Si104": [7.7, 11.57, 10.93], "Si106": [4.01, 5.54, 1.45], "Si107": [6.76, 4.38, 10.01], "C108": [1.06, 8.86, 10.97]}}, {"charge": "−2", "unpaired_electrons": 0, "carriers": "on or beside the defect", "lowest_of_the_charges_tried_at_fermi_levels": "above 6.92 eV", "formation_energy_in_r2scan_ev": 18.13, "correction_included_in_hse06_ev": 1.73, "bonds_of_the_added_C": "O at 1.19, O at 1.41, Si at 1.97 Å", "unpaired_electrons_tried_in_either_method": [0, 2], "starts": {"HSE06": 1, "r²SCAN": 26}, "largest_force_ev_per_angstrom": 0.018, "relaxed_positions_of_atoms_that_moved_over_0.15_angstrom": {"O1": [1.47, 8.41, 12.45], "O2": [2.39, 9.78, 3.83], "O4": [1.3, 4.81, 4.14], "O6": [4.37, 8.39, 3.03], "O7": [4.78, 10.88, 3.48], "O8": [11.32, 9.35, 11.4], "O9": [1.12, 7.4, 3.78], "O10": [1.86, 11.32, 10.04], "O11": [3.91, 6.47, 11.8], "O12": [4.67, 10.16, 5.97], "O15": [6.15, 6.92, 4.44], "O17": [3.72, 6.54, 9.16], "O18": [0.01, 9.51, 2.76], "O20": [6.49, 10.63, 10.35], "O21": [9.35, 10.03, 6.42], "O22": [8.76, 4.68, 2.42], "O23": [4.95, 9.85, 8.51], "O24": [0.45, 2.28, 4.04], "O26": [2.76, 10.87, 7.49], "O27": [5.23, 6.17, 2.11], "O29": [10.7, 11.03, 0.89], "O30": [0.34, 9.42, 5.37], "O31": [5.96, 5.73, 10.33], "O32": [1.25, 6.69, 8.13], "O33": [1.61, 1.13, 7.66], "O34": [4.27, 4.0, 1.28], "O35": [8.8, 10.51, 11.43], "O36": [2.21, 0.58, 11.85], "O39": [8.47, 0.8, 9.46], "O41": [9.33, 7.24, 2.26], "O43": [11.1, 4.62, 10.86], "O44": [3.2, 10.15, 1.33], "O45": [5.31, 8.27, 10.54], "O47": [10.47, 11.66, 3.5], "O48": [3.28, 8.22, 7.17], "O49": [6.9, 8.23, 2.34], "O52": [2.29, 8.76, 9.52], "O53": [10.58, 8.04, 7.46], "O54": [10.22, 6.62, 9.56], "O55": [5.9, 0.82, 4.87], "O57": [2.57, 5.84, 2.15], "O58": [6.46, 3.18, 10.96], "O59": [7.83, 2.62, 1.11], "O60": [2.88, 1.89, 1.72], "O61": [9.61, 2.23, 2.88], "O62": [0.22, 10.61, 7.78], "O63": [8.9, 9.89, 2.24], "O64": [10.66, 11.61, 10.14], "O65": [1.02, 3.4, 8.92], "O66": [7.29, 0.75, 11.75], "O68": [4.65, 2.69, 3.55], "O69": [4.03, 10.62, 10.98], "O71": [1.62, 3.08, 11.42], "O72": [7.33, 8.19, 6.46], "Si74": [10.99, 1.45, 2.92], "Si75": [2.59, 7.59, 8.56], "Si77": [10.41, 10.69, 11.44], "Si79": [5.09, 9.82, 10.11], "Si81": [5.92, 2.39, 4.52], "Si83": [3.66, 9.85, 2.8], "Si84": [5.52, 11.01, 4.92], "Si85": [8.34, 3.13, 2.55], "Si86": [7.09, 6.75, 5.74], "Si88": [2.44, 10.5, -0.35], "Si89": [1.56, 11.32, 8.48], "Si90": [4.31, 2.55, 1.96], "Si91": [10.86, 9.48, 6.81], "Si93": [3.87, 9.73, 7.32], "Si96": [0.98, 9.02, 3.95], "Si100": [1.21, 5.98, 3.01], "Si104": [7.63, 11.54, 10.95], "Si105": [10.39, 10.49, 2.38], "C108": [1.24, 9.41, 11.86]}}], "notes_on_the_results": {"warnings": ["HSE06 often shares a hole between two O in silica, as at five of our six sites of Al there, where spin resonance finds it on one."]}}